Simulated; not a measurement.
{"formula": "BeSb2O6", "space_group": "P4_2/mnm", "property": "spin–orbit splittings at the band edges", "method": {"name": "r²SCAN with spin–orbit coupling", "program": "dft", "known_error": "In our tests on 11 semiconductors with no atom heavier than tellurium, r²SCAN's split-off energies were typically 5% under the measured ones (in Carrier and Wei, arXiv:cond-mat/0403409), while its gaps are usually too narrow, and its spin splittings have had only one test against measurement (Sakano et al., arXiv:1205.3005)."}, "notes": ["The bands, and so the gap, were made self-consistent with spin–orbit coupling, with no atom moved.", "The crystal has an inversion, which with time reversal keeps every level twofold, so no band's spins are split.", "The remaining notes are on the crystal's structure and ground state.", "The gap in r²SCAN is typically 20 to 30% too narrow, by our tests."], "values": {"r²SCAN_gap_without_the_coupling_eV": 2.36, "r²SCAN_gap_with_the_coupling_eV": 2.36, "valence_top_at": "Γ", "conduction_bottom_at": "Γ", "valence_spin_splitting_meV": 0, "valence_spin_splitting_coefficient_α_eV_Å": 0, "conduction_spin_splitting_meV": 0, "conduction_spin_splitting_coefficient_α_eV_Å": 0}, "structure": {"cell": {"a": 4.55, "c": 8.914}, "sites": [["Be", "2a", 0, 0, 0], ["Sb", "4e", 0, 0, 0.3319], ["O", "4f", 0.2974, 0.2974, 0], ["O", "8j", 0.3096, 0.3096, 0.3404]], "relaxed_in": "r²SCAN", "starting_structure": "a guess, made by putting other elements into another crystal's structure, and relaxing or resizing it with learned potentials"}, "ground_state": {"method": "r²SCAN", "program": "dft", "energy_above_hull_meV_per_atom": 22, "magnetic_order": "none"}, "notes_on_the_results": {"notes": ["Without the coupling, neither edge is a threefold level that lies clear of the other bands, so no split-off energy is given."]}, "run_times": {"this_property": ["r²SCAN+SOC single point with band energies (18 atoms, 75 k-points, with a search for the band edges over many further k-points): 8 s on 16 vCPUs (Intel Xeon)."]}}